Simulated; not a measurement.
{"fragment": "CCCC", "formula": "C4", "face": "TaSi₂(10-12)", "about": "Part of a survey of atoms and small clusters of C, B, Si and P, some with N or O, which a precursor or co-reactant might leave in the thermal atomic layer deposition of TaSi2 on itself. The slab was cut from the crystal at rev-vdW-DF2's lattice (a = 4.800, c = 6.586 Å), and is 7.6 Å thick, with its lowest 52% of atoms held and Si outermost. In rev-vdW-DF2 it had the lowest surface energy of 24 endings of 6 low-index faces that aren't polar, each in its smallest cell, at chemical potentials midway between those of the film's equilibria with its two neighbouring solids. In rev-vdW-DF2's tests of this slab with Cl, CO and an adatom, a finer k-mesh than the energies' moved an energy of adsorption by up to 0.009 eV (0.6%), a wider cell (where the site was the same) by 0.01 eV (0.7%), and more held layers by 0.06 eV (3.8%), where the percentages are of those energies' mean size.", "method": "Plane-wave PAW DFT. rev-vdW-DF2 made the structures and vibrations, from starts that learned potentials proposed, and r²SCAN+rVV10, optB88-vdW and RPBE are single points on those structures. optB88-vdW is close kin to rev-vdW-DF2, so their agreement shows little, and RPBE has no dispersion, so it binds large fragments too weakly. A star marks what is adsorbed. Each fragment is alone in its cell on a clean face, where a film that grows is crowded and rough. Energies are electronic, with no zero-point energy unless they say so. The slab is Ta27Si60, with its lowest 45 atoms held, in a cell of 1.53 nm² by 22.5 Å, with a dipole correction. Its k-mesh is 2×2 shifted for structures and 3×3 shifted for energies, which are extrapolated from a Gaussian smearing of 0.2 eV. Each energy had a search for lower electronic states. rev-vdW-DF2's also tested for a magnet, and the other methods have spin only where it found one. Free molecules and solids were relaxed in rev-vdW-DF2 too, in cells and meshes of their own, and each method has one cutoff for them and the slab. Atoms count as bonded within 1.22 times the sum of their covalent radii plus 0.1 Å, and hollows of different stacking aren't told apart. Wavenumbers are with the slab held still, so by the reduced mass the stretch of a bond to one of its atoms is too low, by up to about half where that atom is much the lighter.", "search": "The learned potential PET-MAD relaxed 112 starts, which were made by docking it at random sites. It then tried 64 changes to the lowest. Another learned potential relaxed 144 more starts. DFT relaxed 2 of the proposed structures.", "known_errors": ["Against 9 binding energies of H, O and small molecules on Ru, Rh and Ir, derived from measurements, the mean absolute error was 0.33 eV (29% of the mean size) in rev-vdW-DF2, 0.49 (43%) in r²SCAN+rVV10, 0.33 (29%) in optB88-vdW and 0.29 (25%) in RPBE. In rev-vdW-DF2, all of them were too strong. RPBE's error is mostly that of NH₃ and two alkanes, which it binds too weakly or not at all. In rev-vdW-DF2, 7 differences between them of over 0.2 eV (0.61 on average) were 25% off, and 100% had the right sign. So rev-vdW-DF2 missed our pass mark (0.2 eV and 25%, with differences under 50% off and 85% right in sign). Trends between faces are barely tested. No measured case had a halogen, a precursor or a large ligand, or was on Mo or a compound.", "No measured case had B, Si, P, a bare cluster or a C–C scission, and the error in an energy of formation grows with each atom.", "A random 75 early fragments were searched again, about three times as hard and from another seed. In rev-vdW-DF2 that found a state over 0.1 eV lower (3% of a mean formation energy) in 6 of them, by at most 0.8 eV. The larger ones among them had had about 50 to 65 starts on PET-MAD, where later ones have 112."], "first_starts_that_became_something_else_on_PET-MAD": {"[C]1[C]2[C][C]12*": 1}, "formation_energy_eV": {"reaction": "4 CH4(g) → CCCC* + 8 H2(g)", "rev-vdW-DF2": 5.59, "r²SCAN+rVV10": 6.28, "optB88-vdW": 5.57, "RPBE": 6.93, "range": "1.36 eV, 22% of their mean size (0.71 eV without RPBE)", "signs": "agree"}, "formation_energy_per_atom_eV": {"rev-vdW-DF2": 1.4, "r²SCAN+rVV10": 1.57, "optB88-vdW": 1.39, "RPBE": 1.73}, "in_rev-vdW-DF2": {"bonded": "C to 2 Si and 1 Ta (×2); C to 1 Si and 1 Ta; C to 2 Ta", "bonds_to_the_slab_Å": {"C1–Si(s)": [1.82, 1.89], "C1–Ta(s)": [2.4], "C2–Si(s)": [1.86], "C2–Ta(s)": [2.3], "C3–Ta(s)": [2.23, 2.46], "C4–Si(s)": [1.81, 1.93], "C4–Ta(s)": [2.34]}, "own_bonds_Å": {"C1–C2": 1.44, "C2–C3": 1.48, "C3–C4": 1.47}, "bader_charge_e": -4.44, "bader_charges_e": {"C1": -1.58, "C2": -0.81, "C3": -0.45, "C4": -1.6}, "work_function_eV": {"clean": 4.94, "with_it": 4.93}, "d_band_centre_of_the_bonded_atoms_when_clean_eV": 0.59, "largest_move_of_a_slab_atom_Å": 0.54, "wavenumbers_cm-1": "374 399 451 473 520 611 664 797 871 1035 1086 1176", "poses_and_their_eV_above_it_on_the_structures_mesh": [["C to 2 Si and 1 Ta (×2); C to 1 Si and 1 Ta; C to 2 Ta", 0.0], ["C to 1 Si and 2 Ta; C to 1 Si and 1 Ta (×2); C to 2 Si and 1 Ta", 0.14]], "structure_Å": "C1 0.00 0.00 0.32; C2 1.35 -0.49 0.45; C3 2.43 0.50 0.30; C4 1.82 1.83 0.22; Ta(s) 1.31 0.50 -1.63; Si(s) -1.37 -0.76 -0.61; Si(s) -0.10 1.88 0.32; Si(s) 2.03 -2.09 -0.22; Ta(s) 4.21 -0.55 -1.03; Si(s) 2.40 3.30 -0.65"}, "run_times": ["a search for a fragment's poses with the learned potential PET-MAD (91 atoms): 906 s on 16 vCPUs (Intel Xeon).", "relaxations with a learned potential, and not DFT (91 atoms): 19 s on one shared H100.", "rev-vdW-DF2 relaxation of a slab, 3 runs (87 to 91 atoms): 36 to 266 s each on 16 vCPUs (AMD EPYC, Intel Xeon).", "rev-vdW-DF2 single point on a slab, with a search for lower electronic states, 3 runs (87 to 91 atoms): 24 to 309 s each on 16 vCPUs (AMD EPYC).", "r²SCAN+rVV10 single point on a slab, with a search for lower electronic states, 2 runs (87 to 91 atoms): 109 to 194 s each on 16 vCPUs (AMD EPYC).", "optB88-vdW single point on a slab, with a search for lower electronic states, 2 runs (87 to 91 atoms): 45 to 195 s each on 16 vCPUs (AMD EPYC, Intel Xeon).", "RPBE single point on a slab, with a search for lower electronic states, 2 runs (87 to 91 atoms): 39 to 50 s each on 16 vCPUs (AMD EPYC).", "rev-vdW-DF2 force constants of an adsorbate by finite differences in the DFT code (91 atoms): 693 s on 16 vCPUs (Intel Xeon)."]}